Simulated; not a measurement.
{"formula": "AgZn3(CO3)4", "space_group": "C2", "property": "piezoelectric response", "method": {"name": "r²SCAN, from the Berry phases and stresses of strained cells, the Born charges and the vibrations at Γ, at 0 K, with those charges from Berry phases, and with the electronic permittivity in HSE06, in its magnetic order", "program": "dft", "known_error": "In our tests of r²SCAN on three crystals like wurtzite, d₃₃ was 2 to 20% from the measured one, and a soft crystal's coefficients, or those whose electrons' and atoms' parts largely cancel, can be much further off; none of those tests was on a magnet."}, "notes": ["Perturbation theory here doesn't take r²SCAN with spin, so the electronic permittivity, on which k² and g rest in part, is HSE06's. In our tests HSE06's electronic permittivity was 5% below the measured one in MnO, and 7 to 25% below PBEsol+U's in four oxides.", "The coefficients are the independent ones of one domain, in Voigt's notation, with x along a and y in the plane of a and b. e is for a held strain, and d for a free crystal. Both change sign in the inverted crystal.", "The remaining notes are on the crystal's structure and ground state.", "r²SCAN can choose the wrong magnetic order, or give one to a crystal that really has none."], "caution": "Some of these results are doubtful; see the notes after them.", "values": {"largest_longitudinal_e_C_per_m2": 0.33, "largest_longitudinal_d_pC_per_N": 2.7, "largest_shear_d_pC_per_N": 5.3, "size_of_hydrostatic_d_pC_per_N": 1.3, "largest_longitudinal_g_mV_m_per_N": 26.6, "largest_thickness_coupling_k2_percent": 0.5, "largest_shear_thickness_coupling_k2_percent": 1.1, "largest_clamped_film_e31f_C_per_m2": 0.35, "largest_harvesting_figure_GPa": 1.4, "e_C_per_m2": {"e14": -0.04, "e16": 0.11, "e21": 0.17, "e22": 0.03, "e23": 0.31, "e25": -0.1, "e34": 0.19, "e36": -0.13}, "d_pC_per_N": {"d14": -0.3, "d16": 2.2, "d21": 0.1, "d22": -0.8, "d23": 2.0, "d25": -0.9, "d34": 5.1, "d36": -1.2}, "elastic_constants_GPa": {"C11": 160, "C12": 95.7, "C13": 103, "C22": 216, "C23": 86.0, "C33": 169, "C44": 33.9, "C55": 56.0, "C66": 49.9, "C15": -24.5, "C25": -21.9, "C35": -30.0, "C46": -14.4}}, "structure": {"cell": {"a": 7.544, "b": 9.538, "c": 6.074, "beta": 111.56}, "sites": [["Ag", "2a", 0, 0, 0], ["Zn", "2a", 0, 0.4287, 0], ["Zn", "4c", 0.2295, 0.737, 0.5351], ["C", "2b", 0, 0.0052, 0.5], ["C", "2b", 0, 0.4671, 0.5], ["C", "4c", 0.2295, 0.6998, 0.0417], ["O", "2b", 0, 0.6017, 0.5], ["O", "2b", 0, 0.8721, 0.5], ["O", "4c", 0.0673, 0.3997, 0.3649], ["O", "4c", 0.0803, 0.0729, 0.3785], ["O", "4c", 0.1774, 0.766, 0.1881], ["O", "4c", 0.2035, 0.265, 0.0952], ["O", "4c", 0.2189, 0.5636, 0.0276]], "relaxed_in": "r²SCAN", "starting_structure": "a calculated one from the Alexandria database"}, "ground_state": {"method": "r²SCAN", "program": "dft", "energy_above_hull_meV_per_atom": 35, "magnetic_order": "antiferromagnetic", "kind_of_order_is_decided_in_this_method": false}, "notes_on_the_results": {"notes": ["The longitudinal e is largest in size along (x, y, z) = (−0.41, 0.59, 0.70), at +0.33 C/m². Of that, −0.29 comes from the electrons with the atoms held, and +0.62 from the atoms' shifts.", "A plate's most nearly longitudinal thickness vibration has a coupling k² of up to 0.5%, with the plate's normal along (x, y, z) = (−0.15, 0.60, 0.78). Along it, the static permittivity with the cell held is 11.4, and the stiffness against stretching is 187 GPa. A shear thickness vibration's k² is up to 1.1%, with the normal along (x, y, z) = (−0.21, 0.00, 0.98). Its motion is along (x, y, z) = (0.00, 1.00, 0.00), with an e of 0.22 C/m² in size and a stiffness at zero field of 40.6 GPa. The static permittivity along that normal is 12.4.", "In a film that its substrate holds in the plane, the transverse coefficient e₃₁,f, which is the charge on its faces for a stretch in the plane, is up to 0.35 C/m² in size, with the film's normal along b. With that normal, e₃₁,f is +0.35 C/m² for a stretch along (x, y, z) = (−0.45, 0.00, 0.89), against +0.11 for one across that. Of the +0.35, −0.09 comes from the electrons with the atoms held, and +0.44 from the atoms' shifts, to which the vibration at 1366 cm⁻¹ (71% C and 29% O, by kinetic energy) gives +0.53. The harvesting figure e₃₁,f²/ε is up to 1.4 GPa, with the normal along b, where the film's relative permittivity is 9.9.", "In size, the largest longitudinal d is 2.7 pC/N, along (x, y, z) = (−0.19, 0.55, 0.81). The largest voltage coefficient g of a plate with electrodes on its faces, which is d over the free crystal's permittivity, both along its normal, is 26.6 mV m/N, along (x, y, z) = (−0.05, 0.57, 0.82). The largest shear coefficient of any cut is 5.3 pC/N in size, with the field along (x, y, z) = (−0.23, 0.00, 0.97), and the shear in a plane that contains the field. The hydrostatic coefficient, which is the polarisation that an equal pressure on all sides gives, is 1.3 pC/N in size. For a field along the polar axis, in whichever sense gives the larger result, the least of the three principal strain coefficients is −0.8 pC/N. That is no further from zero than its error of 0.8 pC/N, so its sign isn't settled.", "A comparison in PBEsol, with a U of 5 eV on Ag, on the crystal relaxed again, gave no result. In PBEsol+U the crystal has no gap, so it screens a steady field completely. That relaxation, and any run in PBEsol with phonons or Berry phases, count in this record's times, but not in its values.", "The remaining notes are on the crystal's structure and ground state.", "The crystal's relaxation began in space group R32 with 20 atoms in the primitive cell, and didn't keep that symmetry.", "The magnetic order is undecided, since the states that were compared may fill their orbitals differently.", "Against the structure on which the magnetic orders were first compared, the lowest one's relaxation shifts atoms by up to 0.25 Å.", "Without a U, the gap in r²SCAN of a compound with moments on an open d shell can be several times too narrow."]}, "run_times": {"this_property": ["r²SCAN finite-difference Γ-point phonons with their ground state (40 atoms, 108 k-points, spin-polarised): 76 min on 16 vCPUs (Intel Xeon).", "r²SCAN single point with Berry-phase polarisation, 76 runs (40 atoms, spin-polarised): from 48 s to 4.2 min (both of those: 144 k-points) on 16 vCPUs, summing to 3.1 h.", "HSE06 single point (40 atoms, 24 k-points, spin-polarised): 98 s on 16 vCPUs (Intel Xeon).", "HSE06 DFPT permittivity and Born charges with their ground state (40 atoms, 24 k-points, further k-points of its own for the field's response, spin-polarised): 26 min on 32 vCPUs (Intel Xeon).", "PBEsol+U single point, 2 runs (40 atoms, 24 k-points, spin-polarised): 30 to 31 s each on 4 vCPUs (AMD EPYC).", "PBEsol+U single point, 2 runs: 16 s (20 atoms, 420 k-points) and 33 s (40 atoms, 256 k-points) on 16 vCPUs (AMD EPYC).", "PBEsol+U search for the lowest filling of the orbitals (40 atoms, 9 k-points, spin-polarised, light settings): 38 s on 4 vCPUs (AMD EPYC).", "PBEsol+U relaxation, 2 runs (40 atoms, 108 k-points, spin-polarised, 8 steps): 80 s to 3.0 min each on 16 vCPUs (AMD EPYC).", "PBEsol+U single point with band energies (20 atoms, 420 k-points, bands at 329 k-points): 39 s on 16 vCPUs (AMD EPYC).", "Together these used 86 vCPU-hours."]}}